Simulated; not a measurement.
{"formula": "SrAuZn11", "space_group": "C2/m", "property": "orbital make-up of the electronic states", "method": {"name": "r²SCAN, with Löwdin's projections of the states", "program": "our DFT code", "known_error": "In our tests on 61 crystals, our DFT code and VASP agreed within 0.05 eV on a centre and 1 point on a share nine times in ten, but another choice of orbitals often changes a share by 10 to 60% of itself, and typically moves a centre by 0.1 eV, or by 0.3 for an early metal's d and 0.7 for a metal's p."}, "notes": ["Our DFT code projects the states on free atoms' orbitals, made orthogonal by Löwdin's method, and our own script averages over energy, so counts and shares are approximate.", "A shell's centre is the mean energy of the middle 80% of its filled states, over all its element's atoms, and its marks are the means around their 10% and 90% points. Its count includes its share of the bonds, so a formally empty shell has one too.", "In our tests against measurement (in arXiv:1505.05245 and arXiv:2007.11150), r²SCAN put the d states of Zn and Cd 1.6 to 3.2 eV too high.", "Energies are from the Fermi level, and states are counted down to −12 eV, or −17 for Zn 3d. A shell may have gaps between its marks, so its centre is a mean and needn't be a level. Weight in a distant band can pull a mark far out, and the centre too.", "Densities of states are of both spins, and are converged to about 5%, except beside narrow peaks and in dips. Those at the Fermi level are averaged over about 0.1 eV, so beside a steep edge they take in its tail.", "The empty d shell of Sr is projected on for the shares, and not for the counts.", "The d shell of Sr is wide enough to take in part of the neighbours' states, so its weight at the Fermi level can be too high.", "These states are calculated without spin–orbit coupling, which would split Au 5d."], "caution": "Some of these results are doubtful; see the notes after them.", "values": {"filled_shells": {"Au 5d": {"electrons_per_atom": 9.8, "centre_eV": -5.35, "lower_mark_eV": -7.3, "upper_mark_eV": -4.1}, "Zn 3d": {"electrons_per_atom": 10.0, "centre_eV": -7.64, "lower_mark_eV": -8.3, "upper_mark_eV": -7.1}}, "states_at_the_fermi_level_per_eV_per_atom": 0.33, "mean_states_per_eV_per_atom_in_ranges_from_the_fermi_level": {"−1.5 to 0 eV": 0.33, "−0.3 to 0 eV": 0.35, "0 to 0.3 eV": 0.28, "0 to 1.5 eV": 0.23}, "shares_at_the_fermi_level_percent": {"Sr 4d": 23, "Au 5d": 2, "Zn 3d": 2, "the rest": 73}, "states_at_the_fermi_level_per_eV_per_atom_of_its_element": {"Sr 4d": 0.96, "Au 5d": 0.087, "Zn 3d": 0.008}}, "structure": {"cell": {"a": 5.18, "b": 12.885, "c": 6.846, "beta": 112.26}, "sites": [["Sr", "2a", 0, 0, 0], ["Au", "2c", 0, 0, 0.5], ["Zn", "2d", 0, 0.5, 0.5], ["Zn", "4e", 0.25, 0.25, 0], ["Zn", "8j", 0.1103, 0.3822, 0.2273], ["Zn", "8j", 0.1896, 0.1796, 0.3569]], "relaxed_in": "r²SCAN", "starting_structure": "a calculated one from the Alexandria database"}, "ground_state": {"method": "r²SCAN", "program": "our DFT code", "energy_above_hull_meV_per_atom": 86, "magnetic_order": "none"}, "notes_on_the_results": {"notes": ["Within 1.5 eV of the Fermi level the density of states, per eV and atom and averaged over about 0.1 eV, is highest (0.36) at −0.40 eV. Within 1.5 eV of the Fermi level it is lowest (0.20) at +0.65 eV.", "The rest of the states lies in shells that aren't named, such as most elements' outer s, or in no orbital, as between the atoms. At the Fermi level it is so large that the named shells are a poor description. Most metals' empty p shells aren't projected on, so their neighbours' counts and shares take in part of that weight."]}, "run_times": {"this_property": ["Our DFT code, r²SCAN single point with density of states, 2 runs (13 atoms, 384 k-points, 2,475-point k-mesh for the density of states): 1.7 to 1.8 min each on 16 vCPUs (Intel Xeon).", "Of these, the runs added for the analysis of the shells (methods run: r²SCAN) used 27 vCPU-minutes.", "Of these, the runs added for the analysis of the Fermi level (methods run: r²SCAN) used 28 vCPU-minutes.", "A calculation may also rest on runs that weren't added for it."]}}